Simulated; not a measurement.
{"formula": "La2O2Te", "space_group": "I4/mmm", "property": "an insulator's quasiparticle gap, as photoemission measures it", "method": {"name": "a repeat of G₀W₀, starting from the crystal as relaxed in r²SCAN", "program": "VASP 6.6.1", "settings": {"start": "r²SCAN"}, "as_run": ["G₀W₀ was repeated only on a coarser k-mesh and with the smaller bases, with no estimate of the repeat's own error. The corrections for finer meshes and for the largest basis are our DFT code's in both results, and are unchecked."], "by_quantity": ["band gap, least direct gap: G₀W₀ from r²SCAN"], "the_first_calculation_in_general": "One step of many-body perturbation theory corrects a starting functional's band edges for screened exchange and correlation. Excitons, phonons and spin–orbit coupling, which usually lower absorption edges, are left out. Started from r²SCAN it averaged 0.1 eV above 24 simple solids' measured gaps, and started from HSE06 0.3, scattering by 0.2. From r²SCAN, shallow filled d levels left gaps too narrow, by 1.4 eV in CuCl and 0.5 in ZnO, probably partly because our basis is incomplete. Our DFT code calculates the quasiparticle levels. Our own scripts extrapolate them in plane waves and k-points, interpolate the corrections onto the crystal's denser bands, and for heavy atoms may estimate spin–orbit coupling from its effect in r²SCAN."}, "caution": "Some of these results are doubtful; see the notes after them.", "values": {"band_gap_by_G₀W₀_from_r²SCAN_in_eV": 3.26, "least_direct_gap_by_G₀W₀_from_r²SCAN_in_eV": 3.92, "excess_of_the_least_direct_gap_over_the_band_gap_by_G₀W₀_from_r²SCAN_in_eV": 0.65}, "structure": {"cell": {"a": 4.131, "c": 13.159}, "sites": [["La", "4e", 0, 0, 0.3409], ["O", "4d", 0, 0.5, 0.25], ["Te", "2a", 0, 0, 0]], "relaxed_in": "r²SCAN", "starting_structure": "a measured one from the Crystallography Open Database"}, "notes_on_the_results": {"notes": ["VASP repeated G₀W₀ from r²SCAN on the ground state's structure, with its own PAW files, on 32 k-points. A band edge lies off that mesh, so the two codes are taken to differ there as they do on it. VASP also repeated the runs that extrapolate the basis, up to a cutoff of 165 eV in the screening, on a coarse mesh. The corrections for finer meshes and higher cutoffs are our DFT code's.", "Band gap by G₀W₀: 3.26 eV with VASP's runs in place of those of our DFT code, against 3.35 from our DFT code alone. The least direct gap is 3.92 eV, against 3.92.", "G₀W₀ was repeated only on a coarser k-mesh and with the smaller bases, with no estimate of the repeat's own error. The corrections for finer meshes and for the largest basis are our DFT code's in both results, and are unchecked."]}, "run_times": {"this_calculation": ["VASP, G₀W₀@r²SCAN quasiparticle energies with their ground state, 4 runs (5 atoms): from 71 s (2×2×2 k-mesh, 288 bands, 100 eV screening cutoff) to 4.7 min (32 k-points, 288 bands, 100 eV screening cutoff) on 16 vCPUs, summing to 10 min."]}}